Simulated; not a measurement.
{"formula": "Ag2NiInF8", "space_group": "P2/m", "property": "relaxed structure and formation energy", "method": {"name": "r²SCAN+U (U = 2.4 eV on Ni)", "program": "dft", "known_error": "On oxides and halides with a U in our tests, it missed measured formation enthalpies by 0.03 eV per atom and volumes by 1% on average. Its competing phases and elements may have used any of our builds. Put on one zero, their energies agreed within 0.13 meV per atom in nine of ten, but about one magnetic run in fifty ended in another state."}, "notes": ["A learned potential took the relaxation's first steps, and DFT finished it. No distortion of lower symmetry was looked for, except any that an order of spins or orbitals brings, so the crystal may be unstable against one.", "The hull is built from a list of measured and predicted phases of these elements, in the same method. Most of those were relaxed by a learned potential and then loosely by DFT, which in a few left the potential's cell as it was.", "The energies of the metals with a U, and of O₂, F₂ and Cl₂, each have a shift that is fitted to measured formation enthalpies.", "In our tests on fluorides of Cr and Co, the method favoured the metal's higher valence by about 0.2 eV per metal atom, which bears on the energy above the hull.", "The states at the Fermi level are averaged over about 0.1 eV.", "A label such as F1 counts that element's sites, in the structure's order.", "The formation energy is relative to fcc Ag, Ni's fitted energy, tetragonal In and F₂'s fitted energy.", "Our list of phases has no other structure of this formula, so none was compared.", "r²SCAN+U can choose the wrong magnetic order, or give one to a crystal that really has none."], "caution": "Some of these results are doubtful; see the notes after them.", "values": {"formation_energy_eV_per_atom": -2.011, "energy_above_hull_meV_per_atom": 46, "band_gap_eV": 0.0, "states_at_fermi_level_per_eV_per_atom": 0.17, "unenhanced_sommerfeld_coefficient_mJ_per_K2_per_mol_of_atoms": 0.41, "density_g_per_cm3": 5.21, "volume_Å3_per_atom": 14.39, "magnetic_order": "ferrimagnetic", "kind_of_order_is_decided_in_this_method": false, "net_moment_μB_per_formula_unit": 1.0, "dimensions_of_bonding": 3, "is_polar": false, "nearest_neighbours_Å": {"Ni–F": 1.95, "In–F": 2.1, "Ag–F": 2.21}, "neighbours": {"Ag": "6 F (2 at 2.21, 2 at 2.25 and 2 at 2.50 Å) [AgF₆ octahedron, uneven bonds, angles 80 to 94°]", "Ni": "6 F (2 at 1.95 and 4 at 2.05 Å) [NiF₆ octahedron, angles 78 to 102°]", "In": "6 F at 2.10 Å [InF₆ octahedron, angles 76 to 104°]", "F1": "1 Ni at 1.95 Å and 2 Ag at 2.21 Å", "F2": "1 In at 2.10 Å and 2 Ag at 2.25 Å", "F3": "1 Ni at 2.05 Å, 1 In at 2.10 Å (Ni–F–In 103°) and 1 Ag at 2.50 Å"}, "shortest_distances_of_other_pairs_Å": {"Ag–Ag": 3.04, "Ni–In": 3.25, "Ag–Ni": 3.84, "Ag–In": 3.92}, "lowest_mixture_of_other_formulas": [{"formula": "Ag2InF5", "space_group": "Pnma", "share_of_atoms": 0.333, "formation_energy_eV_per_atom": -2.022, "structure_is_from": "Alexandria"}, {"formula": "AgF2", "space_group": "Pbca", "share_of_atoms": 0.25, "formation_energy_eV_per_atom": -1.342, "structure_is_from": "the Materials Project"}, {"formula": "NiF2", "space_group": "P4_2/mnm", "share_of_atoms": 0.25, "formation_energy_eV_per_atom": -2.309, "structure_is_from": "the Materials Project"}, {"formula": "InF3", "space_group": "R-3c", "share_of_atoms": 0.167, "formation_energy_eV_per_atom": -2.82, "structure_is_from": "the Materials Project"}], "energy_above_that_mixture_meV_per_atom": 46}, "structure": {"cell": {"a": 5.146, "b": 6.497, "c": 5.175, "beta": 93.87}, "sites": [["Ag", "2i", 0, 0.2341, 0], ["Ni", "1g", 0.5, 0, 0.5], ["In", "1h", 0.5, 0.5, 0.5], ["F", "2m", 0.2554, 0, 0.1965], ["F", "2n", 0.2282, 0.5, 0.1782], ["F", "4o", 0.3074, 0.246, 0.6474]], "relaxed_in": "r²SCAN+U (U = 2.4 eV on Ni)", "before_relaxation": {"source": "a calculated one from the Alexandria database", "space_group": "P2/m", "cell": {"a": 5.12, "b": 6.654, "c": 5.401, "beta": 94.45}, "sites": [["Ag", "2i", 0, 0.2388, 0], ["Ni", "1g", 0.5, 0, 0.5], ["In", "1h", 0.5, 0.5, 0.5], ["F", "2m", 0.2209, 0, 0.2199], ["F", "2n", 0.2014, 0.5, 0.2023], ["F", "4o", 0.3253, 0.247, 0.6619]]}}, "notes_on_the_results": {"notes": ["Through its 6 F, Ag shares edges with 2 Ag, and corners with 4 Ni and 4 In. Through its 6 F, Ni shares edges with 2 In, and corners with 8 Ag. Through its 6 F, In shares edges with 2 Ni, and corners with 8 Ag.", "The magnetic order is undecided, since the lowest states are too close to rank with confidence.", "Occupations of the d shells' natural orbitals, out of 1 for each spin, with U = 2.4 eV on Ni: Ni, majority 1.00 × 4, 0.98 and minority 1.00 × 3, 0.12, 0.09.", "The electrons with a U may settle in several states, and this is the lowest that a search found in this cell.", "Any gap is under 0.05 eV. Its Fermi level lies about 0.2 eV below a gap of about 2.1 eV, with 1 hole between them for every 12 atoms.", "The crystal comes out as a metal with its U, which suits insulators: a U favours moments, and an order of charges or orbitals that would open a gap can be missed."]}, "run_times": {"relaxation_and_ground_state": ["The learned potential PET-OMat, first guess at the structure, which DFT may not use (12 atoms): 13 s on 4 vCPUs (Intel Xeon).", "r²SCAN+U single point, 10 runs (12 atoms): from 13 s (36 k-points, spin-polarised, light settings) to 24 s (72 k-points, spin-polarised, light settings) on 4 vCPUs (AMD EPYC), summing to 3.0 min.", "r²SCAN+U single point, 8 runs (spin-polarised): from 10 s (24 atoms, 32 k-points, light settings) to 19 s (24 atoms, 36 k-points, light settings) on 16 vCPUs (AMD EPYC), summing to 2.0 min.", "r²SCAN+U search for the lowest filling of the orbitals, 2 runs (12 atoms, 16 k-points, spin-polarised, light settings): 17 to 48 s each on 4 vCPUs (AMD EPYC).", "r²SCAN+U relaxation, 6 runs (spin-polarised): from 19 s (12 atoms, 224 k-points, 2 steps) to 62 s (24 atoms, 256 k-points, 2 steps) on 16 vCPUs (AMD EPYC), summing to 4.2 min.", "r²SCAN+U single point with band energies, 2 runs (12 atoms, 512 k-points, spin-polarised): 27 s (bands at 35 k-points) and 44 s (bands at 358 k-points) on 16 vCPUs (AMD EPYC).", "Together these used 2.3 vCPU-hours."]}}